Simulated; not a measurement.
{"formula": "Ba3YGa2O8", "space_group": "C2/m", "property": "electric field gradients and quadrupole couplings", "method": {"name": "r²SCAN", "program": "dft", "known_error": "In our tests on 74 crystals, none a known magnet or with a U, 83 quadrupole couplings lay typically 10% from the measured ones, but small ones can be far off, and in four salts with nearly degenerate d orbitals Fe's Mössbauer splittings were mostly 1.6 to 3 times too large."}, "notes": ["The gradients are for atoms at rest. Vzz is the tensor's principal value of largest size. A coupling is the size of eQVzz/h, for the isotope's tabulated quadrupole moment Q (Stone, IAEA, INDC(NDS)-0833, 2021). A site's number counts its element's sites in the structure's order.", "The gradients are those of the magnetic state, whose order, uneven filling of the orbitals or slight distortion can give a site a gradient or an asymmetry that the structure's symmetry forbids. Where it makes a site's atoms differ, the largest is given. An NQR line leaves out the hyperfine field of that order, which would split it.", "The remaining notes are on the crystal's structure and ground state.", "Where the moments lie on non-metals, the gap in r²SCAN can be far narrower than a hybrid functional's.", "r²SCAN can choose the wrong magnetic order, or give one to a crystal that really has none."], "caution": "Some of these results are doubtful; see the notes after them.", "values": {"sites": {"Ba1": {"Vzz_1e21_V_per_m2": -18.7, "asymmetry": 0.82, "isotope": "137Ba", "quadrupole_coupling_size_MHz": 107, "highest_NQR_line_MHz": 59.1}, "Ba2": {"Vzz_1e21_V_per_m2": 7.07, "asymmetry": 0.82, "isotope": "137Ba", "quadrupole_coupling_size_MHz": 40.3, "highest_NQR_line_MHz": 22.3}, "Y": {"Vzz_1e21_V_per_m2": -6.13, "asymmetry": 0.42}, "Ga": {"Vzz_1e21_V_per_m2": -1.77, "asymmetry": 0.13, "Vzz_axis": "at 13° to its shortest bond (to O)", "isotope": "69Ga", "quadrupole_coupling_size_MHz": 7.31, "highest_NQR_line_MHz": 3.67}, "O1": {"Vzz_1e21_V_per_m2": 5.22, "asymmetry": 0.06, "isotope": "17O", "quadrupole_coupling_size_MHz": 3.23, "highest_NQR_line_MHz": 0.969}, "O2": {"Vzz_1e21_V_per_m2": 10.4, "asymmetry": 0.7, "isotope": "17O", "quadrupole_coupling_size_MHz": 6.43, "highest_NQR_line_MHz": 1.79}, "O3": {"Vzz_1e21_V_per_m2": 3.85, "asymmetry": 0.23, "isotope": "17O", "quadrupole_coupling_size_MHz": 2.38, "highest_NQR_line_MHz": 0.708}}}, "structure": {"cell": {"a": 10.338, "b": 5.925, "c": 7.494, "beta": 93.89}, "sites": [["Ba", "2a", 0, 0, 0], ["Ba", "4i", 0.3319, 0, 0.3378], ["Y", "2c", 0, 0, 0.5], ["Ga", "4i", 0.3373, 0, 0.7759], ["O", "4i", 0.1605, 0, 0.7247], ["O", "4i", 0.3894, 0, 0.015], ["O", "8j", 0.0996, 0.2522, 0.3386]], "relaxed_in": "r²SCAN", "starting_structure": "a calculated one from the Alexandria database"}, "ground_state": {"method": "r²SCAN", "program": "dft", "energy_above_hull_meV_per_atom": 66, "magnetic_order": "ferromagnetic", "kind_of_order_is_decided_in_this_method": false}, "notes_on_the_results": {"notes": ["By Löwdin's projections, Ga's p orbital along the axis of Vzz holds 0.47 electrons, and the two across it 0.46 each on average. These counts move charge from anions to cations, so they compare only between sites with like neighbours, and to about 0.03 electron. In our tests an imbalance of under 0.2 electron followed the gradient poorly.", "Where the asymmetry is near 1, Vzz's sign and axis say little.", "The remaining notes are on the crystal's structure and ground state.", "The crystal's relaxation began in space group P-3m1 with 14 atoms in the primitive cell, and didn't keep that symmetry.", "The magnetic order is undecided, since the lowest states are too close to rank with confidence.", "The gap depends on the order: in r²SCAN and on the same k-points, another state, with opposed spins and no net moment, has a gap that is 0.12 eV wider."]}, "run_times": {"this_property": ["r²SCAN single point with electric field gradients (28 atoms, 144 k-points, spin-polarised): 63 s on 16 vCPUs (AMD EPYC).", "r²SCAN single point (28 atoms, 144 k-points, spin-polarised): 95 s on 16 vCPUs (AMD EPYC).", "Together these used 42 vCPU-minutes."]}}